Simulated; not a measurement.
{"formula": "Eu3Ni4Ga4", "space_group": "I-43m", "property": "relaxed structure and formation energy", "method": {"name": "r²SCAN", "program": "dft", "known_error": "On alloys and other crystals with few anions or none in our tests, it missed measured formation enthalpies by 0.05 eV per atom and volumes by 1.5% on average. Its competing phases and elements may have used one too. Put on one zero, their energies agreed within 0.13 meV per atom in nine of ten, but about one magnetic run in fifty ended in another state."}, "notes": ["The hull is built from a list of measured and predicted phases of these elements, in the same method. Most of those were relaxed by a learned potential and then loosely by DFT, which in a few left the potential's cell as it was.", "In our tests the cohesive energies of 22 transition metals missed by 0.4 eV per atom on average, and a compound carries its elements' errors in proportion.", "The states at the Fermi level are averaged over about 0.1 eV.", "Our list of phases has no other structure of this formula, so none was compared.", "r²SCAN puts Eu's filled 4f levels too high, which narrows the gap of a compound of divalent Eu or closes it, and its volume can be 5% too small.", "A non-collinear magnetic order, of which none was calculated, may be lower.", "r²SCAN can choose the wrong magnetic order in a metal."], "caution": "Some of these results are doubtful; see the notes after them.", "structure": {"cell": {"a": 7.412}, "sites": [["Eu", "6b", 0, 0.5, 0.5], ["Ni", "8c", 0.121, 0.121, 0.121], ["Ga", "8c", 0.3038, 0.3038, 0.3038]], "relaxed_in": "r²SCAN", "before_relaxation": {"source": "a measured one from the Crystallography Open Database", "space_group": "I-43m", "cell": {"a": 7.505}, "sites": [["Eu", "6b", 0, 0.5, 0.5], ["Ni", "8c", 0.12, 0.12, 0.12], ["Ga", "8c", 0.29, 0.29, 0.29]]}}, "values": {"formation_energy_eV_per_atom": -0.5, "energy_above_hull_meV_per_atom": 0, "cohesive_energy_eV_per_atom": 3.82, "band_gap_eV": 0.0, "states_at_fermi_level_per_eV_per_atom": 0.75, "unenhanced_sommerfeld_coefficient_mJ_per_K2_per_mol_of_atoms": 1.76, "density_g_per_cm3": 7.91, "volume_Å3_per_atom": 18.51, "magnetic_order": "antiferromagnetic", "kind_of_order_is_decided_in_this_method": false, "net_moment_μB_per_formula_unit": 0.0, "dimensions_of_bonding": 3, "is_polar": false, "nearest_neighbours_Å": {"Ni–Ga": 2.35, "Eu–Ga": 3.05}, "neighbours": {"Eu": "8 Ga (4 at 3.05 and 4 at 3.50 Å), 4 Ni at 3.08 Å and 4 Eu at 3.71 Å", "Ni": "4 Ga (1 at 2.35 and 3 at 2.48 Å), 3 Ni at 2.54 Å and 3 Eu at 3.08 Å", "Ga": "4 Ni (1 at 2.35 and 3 at 2.48 Å) and 6 Eu (3 at 3.05 and 3 at 3.50 Å)"}, "shortest_distances_of_other_pairs_Å": {"Ga–Ga": 3.87}, "lowest_mixture_of_other_formulas": [{"formula": "EuNiGa", "space_group": "P2_1/c", "share_of_atoms": 0.636, "formation_energy_eV_per_atom": -0.458, "structure_is_by_analogy": true}, {"formula": "EuNi2Ga3", "space_group": "Cmcm", "share_of_atoms": 0.182, "formation_energy_eV_per_atom": -0.553, "structure_is_from": "the Materials Project"}, {"formula": "EuNi3Ga2", "space_group": "P6/mmm", "share_of_atoms": 0.182, "formation_energy_eV_per_atom": -0.459, "structure_is_from": "OQMD"}], "energy_above_that_mixture_meV_per_atom": -24}, "measured": ["Measured at an unlisted temperature: a = 7.505 Å (Dwight, Materials Research Bulletin 22, 305, 1987; COD 1524287). The relaxed volume is 3.7% smaller. In the measured cell, the relaxed fractional coordinates put every atom within 0.18 Å of its measured place.", "Measured: volume 19.21 Å³/atom (diffraction)."], "notes_on_the_results": {"notes": ["DFT reaches this structure both by itself and after a learned potential has taken the relaxation's first steps. No distortion of lower symmetry was looked for, except any that an order of spins or orbitals brings, so the crystal may be unstable against one.", "The formation energy is relative to distorted bcc Eu (antiferromagnetic in r²SCAN), ferromagnetic fcc Ni and α-Ga.", "The relaxed crystal is itself among the listed phases, one from the Materials Project, and the Materials Project or the COD lists a sample in its space group.", "The magnetic order is undecided, since the lowest states are too close to rank with confidence."]}, "run_times": {"relaxation_and_ground_state": ["r²SCAN single point, 6 runs (spin-polarised): from 13 s (11 atoms, 4×4×4 k-mesh) to 41 s (22 atoms, 108 k-points, light settings) on 4 vCPUs (AMD EPYC), summing to 2.7 min.", "r²SCAN single point, 3 runs (spin-polarised): from 28 s (22 atoms, 108 k-points, light settings) to 52 s (22 atoms, 256 k-points) on 16 vCPUs (AMD EPYC), summing to 2.0 min.", "r²SCAN relaxation, 2 runs (11 atoms, spin-polarised): 16 s (6×6×6 k-mesh, 4 steps) and 18 s (5×5×5 k-mesh, 5 steps) on 16 vCPUs (AMD EPYC).", "r²SCAN single point with band energies (22 atoms, 256 k-points, bands at 80 k-points, spin-polarised): 2.1 min on 16 vCPUs (AMD EPYC).", "Together these used 85 vCPU-minutes."]}}